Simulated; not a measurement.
{"formula": "La2Ni2Zn", "space_group": "Immm", "property": "orbital make-up of the electronic states", "method": {"name": "r²SCAN, with Löwdin's projections of the states", "program": "our DFT code", "known_error": "In our tests on 61 crystals, our DFT code and VASP agreed within 0.05 eV on a centre and 1 point on a share nine times in ten, but another choice of orbitals often changes a share by 10 to 60% of itself, and typically moves a centre by 0.1 eV, or by 0.3 for an early metal's d and 0.7 for a metal's p."}, "notes": ["Our DFT code projects the states on free atoms' orbitals, made orthogonal by Löwdin's method, and our own script averages over energy, so counts and shares are approximate.", "A shell's centre is the mean energy of the middle 80% of its filled states, over all its element's atoms, and its marks are the means around their 10% and 90% points. Its count includes its share of the bonds, so a formally empty shell has one too.", "In our tests against measurement (in arXiv:1505.05245 and arXiv:2007.11150), r²SCAN put the d states of Zn and Cd 1.6 to 3.2 eV too high.", "Energies are from the Fermi level, and states are counted down to −12 eV, or −17 for La 5d and Zn 3d. A shell may have gaps between its marks, so its centre is a mean and needn't be a level. Weight in a distant band can pull a mark far out, and the centre too.", "Densities of states are of both spins, and are converged to about 5%, except beside narrow peaks and in dips. Those at the Fermi level are averaged over about 0.1 eV, so beside a steep edge they take in its tail.", "The rest of the states lies in shells that aren't named, such as most elements' outer s, or in no orbital, as between the atoms. Most metals' empty p shells aren't projected on, so their neighbours' counts and shares take in part of that weight.", "The d shell of La is wide enough to take in part of the neighbours' states, so its weight in the filled states and at the Fermi level can be too high.", "The f shell of La is empty in the free atom, so its count is mixed in from other states, and its weight in the filled states and at the Fermi level depends much on the projection."], "structure": {"cell": {"a": 4.409, "b": 5.48, "c": 8.417}, "sites": [["La", "4i", 0, 0, 0.3033], ["Ni", "4g", 0, 0.2474, 0], ["Zn", "2b", 0, 0.5, 0.5]], "relaxed_in": "r²SCAN", "starting_structure": "a calculated one from the Materials Project"}, "values": {"filled_shells": {"La 5d": {"electrons_per_atom": 2.6, "centre_eV": -2.07, "lower_mark_eV": -4.7, "upper_mark_eV": -0.3}, "La 4f": {"electrons_per_atom": 0.2, "centre_eV": -1.56, "lower_mark_eV": -3.2, "upper_mark_eV": -0.3}, "Ni 3d": {"electrons_per_atom": 8.9, "centre_eV": -1.86, "lower_mark_eV": -2.5, "upper_mark_eV": -1.1}, "Zn 3d": {"electrons_per_atom": 9.9, "centre_eV": -7.28, "lower_mark_eV": -7.3, "upper_mark_eV": -7.2}}, "states_at_the_fermi_level_per_eV_per_atom": 0.77, "mean_states_per_eV_per_atom_in_ranges_from_the_fermi_level": {"−1.5 to 0 eV": 0.93, "−0.3 to 0 eV": 0.7, "0 to 0.3 eV": 0.83, "0 to 1.5 eV": 0.9}, "shares_at_the_fermi_level_percent": {"La 5d": 50, "Ni 3d": 25, "La 4f": 5, "the rest": 20}, "states_at_the_fermi_level_per_eV_per_atom_of_its_element": {"La 5d": 0.96, "La 4f": 0.097, "Ni 3d": 0.48, "Zn 3d": 0.011}}, "ground_state": {"method": "r²SCAN", "program": "our DFT code", "energy_above_hull_meV_per_atom": 3, "magnetic_order": "none"}, "notes_on_the_results": {"notes": ["Within 1.5 eV of the Fermi level the density of states, per eV and atom and averaged over about 0.1 eV, is highest (2.09) at the lower end of that range. Within 1.5 eV of the Fermi level it is lowest (0.58) at −0.95 eV."]}, "run_times": {"this_property": ["Our DFT code, r²SCAN single point with density of states (5 atoms, 9×9×9 k-mesh, 17×17×17 k-mesh for the density of states): 16 s on 16 vCPUs (AMD EPYC)."]}}